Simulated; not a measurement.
{"step": "cyclo[CH2CH2CH2CH2CH2CH2CH2CH]* → cyclo[CH2CH2CH2CH2CH2CH2CHCH]* + H*", "face": "Ru(0001)", "about": "Part of a network of reactions for the thermal atomic layer deposition of Ru on itself. The slab was cut from the crystal at rev-vdW-DF2's lattice (a = 2.711, c = 4.276 Å), and is 6.4 Å thick, with its lowest 50% of atoms held. In rev-vdW-DF2's tests of this slab with Cl, CO and an adatom, a finer k-mesh than the energies' moved an energy of adsorption by up to 0.01 eV (0.5%), a wider cell (where the site was the same) by 0.01 eV (0.6%), and more held layers by 0.07 eV (3.3%), where the percentages are of those energies' mean size.", "method": "Plane-wave PAW DFT in our DFT code. rev-vdW-DF2 made the structures and vibrations, from starts that learned potentials proposed, and r²SCAN+rVV10, optB88-vdW and RPBE are single points on those structures. optB88-vdW is close kin to rev-vdW-DF2, so their agreement shows little, and RPBE has no dispersion, so it binds large fragments too weakly. A star marks what is adsorbed. Each fragment is alone in its cell on a clean face, where a film that grows is crowded and rough. Energies are electronic, with no zero-point energy unless they say so. The slab is Ru64, with its lowest 32 atoms held, in a cell of 1.02 nm² by 25 Å, with a dipole correction. Its k-mesh is 2×2 shifted for structures and 3×3 shifted for energies, which are extrapolated from a Gaussian smearing of 0.2 eV. Each energy had a search for lower electronic states. rev-vdW-DF2's also tested for a magnet, and the other methods have spin only where it found one. Wavenumbers are with the slab held still, so by the reduced mass the stretch of a bond to one of its atoms is too low, by up to about half where that atom is much the lighter. Reactants and products are each at their lowest found, and apart, from runs that aren't among those timed here. Atoms count as bonded within 1.22 times the sum of their covalent radii plus 0.1 Å, and hollows of different stacking aren't told apart.", "search": "The learned potential PET-MAD began 18 scans and 40 guesses with the bonds half made, and refined the lowest, which it also tried at 24 other places. Another learned potential climbed from 32 copies of the lowest tops. DFT tried 4 of the lowest paths, and a lower one may exist. Moves between sites and conformers are taken to be faster than the step. One calculator jumped between all these structures, which is the likely cause of any warning on its trajectory's energy.", "known_errors": ["Against 15 barriers of small molecules on Ru, Rh, Ir and NiAl, derived from measurements (three are those of functionals that match molecular beams, one of them RPBE), the mean absolute error was 0.41 eV (46% of the mean size) in rev-vdW-DF2, 0.50 (55%) in r²SCAN+rVV10, 0.35 (39%) in optB88-vdW and 0.16 (18%) in RPBE. On average rev-vdW-DF2 put the 7 from the gas 0.56 eV (77%) too low, the 5 splittings on the surface 0.29 eV (31%) too low and the 3 recombinations 0.28 eV (22%) too high. In rev-vdW-DF2, 29 differences between them of over 0.2 eV (0.87 on average) were 58% off, and 86% had the right sign. So rev-vdW-DF2 missed our pass mark (0.2 eV and 25%, with differences under 50% off and 85% right in sign). RPBE met it. Trends between faces are barely tested. No measured case had a halogen, a precursor or a large ligand, or was on Mo or a silicide.", "A random 162 steps were searched again on PET-MAD alone, about three times as hard and from another seed. In rev-vdW-DF2 its top was over 0.1 eV lower (about 14% of a typical barrier) in 24, and that much higher in 11. Only 10 of the lower ones were converged saddles that lead to the products, and those were at most 0.5 eV lower.", "As a test of the program alone, VASP made r²SCAN+rVV10 single points on the same structures for 1099 steps of smaller fragments without spin. Its barriers differed from our DFT code's by a mean 0.004 eV (0.6% of their mean size), and by at most 0.03."], "outcome": "The top is a saddle that was converged on DFT's forces, with a negative curvature along its mode. DFT relaxations from its two sides gave the structures before and after it. Those could stop at 0.05 eV/Å, so either may be a shelf and no true minimum.", "top_above_the_reactants_eV": {"rev-vdW-DF2": 0.12, "r²SCAN+rVV10": 0.13, "optB88-vdW": 0.22, "RPBE": -0.13, "range": "0.35 eV, 233% of their mean size (0.10 eV without RPBE)"}, "reaction_energy_eV": {"rev-vdW-DF2": -0.73, "r²SCAN+rVV10": -0.78, "optB88-vdW": -0.59, "RPBE": -0.89, "range": "0.30 eV, 40% of their mean size (0.19 eV without RPBE)", "signs": "agree"}, "rates": {"about": "By transition-state theory, at kT/h over the highest in free energy of the top and the two sides, with no tunnelling, diffusion or count of equivalent paths. Where two fragments meet, a constant is per site, and is to be multiplied by both coverages. The adsorbate's atoms vibrate harmonically on a rigid slab, with imaginary modes and those under 50 cm⁻¹ raised to that, which understates the entropy of what is loosely bound.", "°C": [200, 300, 400], "forward": {"rev-vdW-DF2_zero_point_change_to_the_top_eV": -0.06, "rev-vdW-DF2_prefactor_over_the_top_at_300_°C_per_s": "1.1e+13", "log10_rate_constant_per_s": {"rev-vdW-DF2": [12.4, 12.5, 12.7], "r²SCAN+rVV10": [12.2, 12.4, 12.6], "optB88-vdW": [11.3, 11.7, 11.9], "RPBE": [13.0, 13.1, 13.1], "range": [1.7, 1.4, 1.2], "range_without_RPBE": [1.1, 0.8, 0.8]}}, "backward": {"rev-vdW-DF2_zero_point_change_to_the_top_eV": 0.03, "rev-vdW-DF2_prefactor_over_the_top_at_300_°C_per_s": "1.0e+13", "log10_rate_constant_per_s": {"rev-vdW-DF2": [3.6, 5.3, 6.5], "r²SCAN+rVV10": [2.9, 4.7, 6.0], "optB88-vdW": [4.0, 5.6, 6.8], "RPBE": [2.5, 4.4, 5.7], "range": [1.5, 1.2, 1.1], "range_without_RPBE": [1.1, 0.9, 0.8]}}}, "in_rev-vdW-DF2": {"apart": {"cyclo[CH2CH2CH2CH2CH2CH2CH2CH]*": "C to 1 Ru; H to 1 Ru (×2)", "cyclo[CH2CH2CH2CH2CH2CH2CHCH]*": "C to 2 Ru (×2); H to 1 Ru (×2)", "H*": "H to 3 Ru"}, "along_the_path": {"before": {"eV_against_the_top_on_the_structures_mesh": -0.01, "parting_C21–H23_Å": 1.26, "bonded": "C to 2 Ru; H to 1 Ru (×2); C to 1 Ru"}, "top": {"eV_against_the_top_on_the_structures_mesh": 0.0, "parting_C21–H23_Å": 1.39, "bonded": "C to 2 Ru; H to 1 Ru (×2); C to 1 Ru"}, "after": {"eV_against_the_top_on_the_structures_mesh": -0.58, "parting_C21–H23_Å": 2.51, "bonded": "C to 2 Ru (×2); H to 1 Ru (×2); H to 3 Ru"}}, "at_the_top": {"bonds_to_the_slab_Å": {"C1–Ru(s)": [2.19, 2.53], "H5–Ru(s)": [1.92], "C21–Ru(s)": [2.3], "H23–Ru(s)": [1.73]}, "own_bonds_Å": {"C1–C3": 1.51, "C3–H5": 1.15, "C3–C6": 1.54, "C6–C9": 1.53, "C9–C12": 1.54, "C12–C15": 1.54, "C15–C18": 1.54, "C1–C21": 1.47, "C18–C21": 1.53, "C21–H23": 1.39}, "bader_charge_e": -0.13, "bader_charges_e": {"C1": -0.18, "C3": 0.0, "C6": 0.05, "C9": 0.04, "C12": 0.04, "C15": 0.05, "C18": 0.05, "C21": -0.07}, "work_function_eV": {"clean": 5.3, "with_it": 3.98}, "d_band_centre_of_the_bonded_atoms_when_clean_eV": -1.46, "largest_move_of_a_slab_atom_Å": 0.18, "wavenumbers_cm-1": "481i 30 56 73 128 143 157 221 237 266 308 360 400 441 452 502 541 660 735 736 796 802 851 872 942 951 980 994 1049 1060 1073 1094 1104 1133 1156 1178 1199 1225 1244 1247 1263 1300 1316 1318 1326 1333 1339 1350 1427 1429 1436 1442 1445 1484 1672 2362 2523 2910 2917 2918 2925 2927 2947 2953 2957 2963 2966 2973 2999", "structure_Å": "C1 0.00 0.00 1.96; H2 -0.94 0.64 2.02; C3 1.18 0.75 2.55; H4 1.97 0.05 2.85; H5 1.72 1.49 1.86; C6 0.75 1.65 3.72; H7 1.66 2.14 4.12; H8 0.11 2.46 3.32; C9 0.02 0.90 4.83; H10 -0.97 0.58 4.48; H11 -0.17 1.63 5.64; C12 0.78 -0.31 5.41; H13 0.66 -0.31 6.50; H14 1.86 -0.19 5.23; C15 0.32 -1.69 4.91; H16 -0.76 -1.79 5.10; H17 0.81 -2.45 5.54; C18 0.61 -2.07 3.45; H19 1.68 -1.91 3.20; H20 0.45 -3.16 3.34; C21 -0.28 -1.37 2.43; H22 -1.35 -1.53 2.65; H23 -0.23 -2.36 1.46; Ru(s) 0.14 -1.26 0.18; Ru(s) -1.23 1.06 0.02; Ru(s) 1.53 1.08 0.00"}}, "notes": ["In RPBE the top lies below the reactants or the products, so the barrier is only the rise to the higher of those."], "run_times": ["a search for a fragment's poses with the learned potential PET-MAD (87 atoms): 541 s on 16 vCPUs (AMD EPYC).", "a search for a step's saddles with the learned potential PET-MAD (87 atoms): 919 s on 16 vCPUs (Intel Xeon).", "rev-vdW-DF2 search for a saddle and its ends in our DFT code, with the learned potential PET-MAD choosing the steps, 2 runs (87 atoms): 1,022 to 1,345 s each on 16 vCPUs (Intel Xeon).", "rev-vdW-DF2 relaxation of a slab in our DFT code (64 atoms): 29 s on 16 vCPUs (AMD EPYC).", "rev-vdW-DF2 single point on a slab in our DFT code, with a search for lower electronic states, 3 runs (64 to 87 atoms): 18 to 774 s each on 16 vCPUs (AMD EPYC, Intel Xeon).", "r²SCAN+rVV10 single point on a slab in our DFT code, with a search for lower electronic states, 2 runs (64 to 87 atoms): 115 to 565 s each on 16 vCPUs (AMD EPYC, Intel Xeon).", "optB88-vdW single point on a slab in our DFT code, with a search for lower electronic states, 2 runs (64 to 87 atoms): 35 to 69 s each on 16 vCPUs (AMD EPYC).", "RPBE single point on a slab in our DFT code, with a search for lower electronic states, 2 runs (64 to 87 atoms): 31 to 43 s each on 16 vCPUs (AMD EPYC).", "searches for saddles and their ends with a learned potential, and not DFT (87 atoms): 6 s on one shared H100.", "rev-vdW-DF2 force constants of an adsorbate by finite differences in our DFT code, 4 runs (87 atoms): 403 to 1,078 s each on 16 vCPUs (AMD EPYC, Intel Xeon)."]}